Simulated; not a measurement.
{"formula": "La3V2N6", "space_group": "I4/mmm", "property": "electron–phonon coupling and superconductivity", "method": {"name": "Harmonic phonons and their coupling to the electrons by linear response in r²SCAN, without spin–orbit coupling, and then the isotropic Eliashberg equations, with an assumed μ* of 0.13, the conventional value (arXiv:cond-mat/9604124), which we take at the phonons' root mean square energy", "program": "dft", "known_error": "In our tests on 39 superconductors it gave 0.3 to 5.5 times the measured transition temperature, and typically 1.3 times, on 20 its λ was typically 1.5 times the value inferred from experiment, and a few metals that hardly superconduct, or don't, got transitions of up to 12 K."}, "notes": ["The mesh of phonons stands for a supercell 12 Å wide. The electrons' smearing of 0.4 eV, with which the phonons were calculated, can hide a weak charge-density wave. For the sums over the Fermi surface, the phonons and their coupling were interpolated onto a much denser mesh.", "Our own script gets the gap at 0 K, which is Δ and not 2Δ, from the isotropic transition by Mitrović's fit, the coherence length from that gap, and the penetration depth from λ and the plasma energy, as means over directions for a crystal without defects."], "caution": "Some of these results are doubtful; see the notes after them.", "structure": {"cell": {"a": 3.898, "c": 20.021}, "sites": [["La", "2a", 0, 0, 0], ["La", "4e", 0, 0, 0.1774], ["V", "4e", 0, 0, 0.3964], ["N", "4e", 0, 0, 0.3071], ["N", "8g", 0, 0.5, 0.0872]], "relaxed_in": "r²SCAN", "starting_structure": "a measured one from the Crystallography Open Database"}, "values": {"electron_phonon_coupling_lambda": 0.51, "lambda_by_the_element_that_moves": {"La": 0.16, "V": 0.1, "N": 0.25}, "three_lowest_branches_share_of_lambda_percent": 10, "most_strongly_coupled_share_of_the_zone_that_gives_half_of_lambda_percent": 35, "superconducting_temperature_K": 2.2, "superconducting_temperature_at_other_mu_star_K": {"0.10": 3.8, "0.16": 1.2}, "superconducting_temperature_anisotropic_K": 2.8, "superconducting_temperature_by_mcmillans_formula_K": 2.7, "superconducting_temperature_by_allen_and_dynes_formula_K": 2.7, "superconducting_gap_meV": 0.34, "gap_spread_percent": 62, "london_penetration_depth_nm": 93, "coherence_length_nm": 140, "sommerfeld_coefficient_with_phonon_enhancement_mJ_per_K2_per_mol_of_formula_units": 13, "states_of_both_spins_at_fermi_level_per_eV_per_atom": 0.32, "plasma_energy_eV": 2.6, "root_mean_square_fermi_speed_1e6_m_per_s": 0.33, "coupling_weighted_logarithmic_mean_phonon_energy_meV": 29, "coupling_weighted_root_mean_square_phonon_energy_meV": 40, "lambda_times_mean_square_phonon_energy_meV2": 810, "phonon_energy_below_which_half_of_lambda_lies_meV": 32, "highest_phonon_energy_meV": 96}, "ground_state": {"method": "r²SCAN", "program": "dft", "energy_above_hull_meV_per_atom": 0, "magnetic_order": "none"}, "notes_on_the_results": {"notes": ["The density of states is averaged over much less than 0.1 eV, and a mean over that range differs from it.", "The anisotropic transition temperature is from equations that let the gap vary over the Fermi surface, and follow the density of states away from the Fermi level. At a quarter of that temperature, the middle 90% of the states at the Fermi level have gaps of 0.29 to 0.54 meV, a spread of 62% of their mean.", "With an eighth of the points on the mesh for the Fermi surface, λ comes out 15% lower, and the transition 1.3 K lower. The density of states on the mesh for the Fermi surface is 5% above the converged one, so λ is probably about as much too high. The figure that is given for the states at the Fermi level is the converged one, and not the mesh's. The phonons' own mesh wasn't refined. The phonons were calculated directly at none of the wavevectors that would double the primitive cell, so an instability there could be missed.", "The Fermi level lies on a narrow peak, where the density of states is 30% above its mean over about 0.2 eV either way. The smeared phonons don't feel that peak, and scattering would wash it out, so λ may be too high."]}, "run_times": {"this_property": ["r²SCAN single point, 2 runs (11 atoms): 7 s (64 k-points) and 20 s (675 k-points) on 4 vCPUs (AMD EPYC).", "r²SCAN relaxation (11 atoms, 256 k-points, 3 steps): 6 s on 16 vCPUs (AMD EPYC).", "r²SCAN DFPT electron–phonon coupling with its ground state, Boltzmann resistivity and Eliashberg equations (11 atoms, 243 k-points, 9-point q-mesh, 4,608-point fine k- and q-mesh): 62 min on 60 vCPUs (Intel Xeon).", "Together these used 62 vCPU-hours."]}}